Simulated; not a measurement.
{"property": "binding of a point defect to a dislocation", "host": "GaP", "host_structure": "zinc-blende", "dislocation": "perfect 60° dislocation", "burgers_vector": "1/2⟨110⟩, 3.86 Å long", "line": "⟨110⟩", "glide_plane": "{111}", "core": "P core", "form": "glide set, with a 5/7 ring and a single period (rings as seen along the line)", "defect": "Au in place of Ga", "series": ["Substitutes for Ga, and its vacancy, at the perfect 60° dislocation (P core) in GaP, by defect", "Au in place of Ga at the dislocations of GaP, by dislocation"], "definition": "The defect's energy in the perfect crystal less that at its best place found at the core, each over the same cell without it, so that a positive value means attraction. The defect is defined by the atoms added and removed, and may take any shape. The main value has the Fermi level at the middle of each method's own gap, and on each side the charge that HSE06 makes stable there, among those found. The cores' own bands keep their filling.", "cell": "A periodic cell of 576 atoms, 15.4 Å long along the line, has two straight dislocations of opposite sign. Each lies 19 Å from the nearest other, and the cell was strained to cancel its mean stress, except along the line. They were begun undissociated, and the cell is too small for widely split partials. The two cores are chemically unlike, and can carry opposite charges, which shifts each one's electrostatic potential. One dislocation takes the defect.", "method": "Plane-wave PAW DFT in our DFT code, at 0 K, with no vibrations or spin–orbit coupling. Every run has a cutoff of 330 eV (the middle of its fade, and below the program's default for many elements) and Gaussian smearing of 0.01 eV. r²SCAN relaxed the structures, at its own lattice. The values in HSE06 and a dielectric-dependent r²SCAN hybrid (10.7% exact exchange, which is 1/ε∞ in r²SCAN) are single points on those. Each supercell's energy follows our DFT code's search for lower electronic states, magnetic ones included. The reference is a perfect supercell of 576 atoms with the same length along the line. Forces are under 0.02 eV/Å, at the k-point (¼, ¼, ¼). Charged cells have Kumagai and Oba's correction, with r²SCAN's static permittivity (a mean of 11.4), and the two cells are aligned by the potential at the atoms farthest from the cores. A charge counts only where our own test finds its carriers bound to the defect, and not spread through the cell or along a core. A carrier that only a hybrid's own relaxation would trap is missed.", "search": "At the core the learned potential PET-MAD made 57 relaxations, from unlike sites and from random leaps. At each charge of the main search another learned potential relaxed 37 starts. DFT relaxed 24 structures: the lowest of those and some sites picked for their strain or bonding, and at other charges its own lowest and some with a bond opened. The perfect crystal was searched likewise, with 8 in DFT.", "known_errors": "This kind of calculation missed its small check against measurements. In Si, r²SCAN binds neutral O 44% and neutral B 90% more strongly than measured, and neutral Au 53% more weakly, though measurements average over sites. A weaker check of sites, mostly against images of nitride alloys, passed with 9 of 10: in eight cases in GaN, AlN and diamond (four from one experiment) r²SCAN puts the solute on the observed side of the core, as its size alone would, and in GaN it picks the dislocation that gathers more Al, but not the one that gathers more Mg. Binding energies in other hosts, and the charge levels, are unchecked. In 15 repeats, a cell with 1.8 times the atoms changed r²SCAN's binding by 0.025 eV (3%) on average, and by up to 0.08 eV (20%) for a charged dopant in GaAs. In 5, a longer line changed it by 0.016 eV (1%) on average. In 29 random cases, two searches from different seeds, one twice as wide and neither with exchanges of atoms, gave main values within 0.05 eV in 25. For a vacancy and an interstitial in SiC they differed by 0.6 and 0.7 eV (19 and 66%). In 6 cases the energy at some charge differed by over 0.1 eV, so the other charges and the levels are less sure. On 67 bindings in 14 semiconductors, r²SCAN in VASP differed by 0.024 eV (2%) on average, and at most by 0.18 eV (43%), for Cu in InP. That leaves out five in which VASP ended in another spin state, and those in which it gave no value. In 58 tests of r²SCAN, PBEsol and RPBE on small cells, these settings gave forces within 0.5% of those at 600 eV with the default cores.", "charge": {"at_the_core": 0, "in_the_perfect_crystal": -2}, "binding_energy_eV": {"r²SCAN": 1.09, "HSE06": 1.33, "dielectric-dependent r²SCAN hybrid": 1.2}, "agreement": "All find attraction. They span 0.24 eV, or 20% of their mean size.", "by_charge": {"+2": {"r²SCAN at the core": "3 P at 2.34–2.75 Å, 0.0 μB", "r²SCAN in the perfect crystal": "4 P at 2.40–2.41 Å, 0.0 μB, and metastable, as freeing carriers to a band gains 0.15 eV"}, "+1": {"r²SCAN at the core": "3 P at 2.37–2.50 Å, 1.0 μB", "r²SCAN in the perfect crystal": "4 P at 2.41–2.42 Å, 3.0 μB", "binding_eV": {"r²SCAN": 2.2}}, "0": {"r²SCAN at the core": "3 P at 2.35–2.52 Å, 0.0 μB", "r²SCAN in the perfect crystal": "4 P at 2.40–2.41 Å, 0.0 μB", "binding_eV": {"r²SCAN": 1.73, "HSE06": 2.02}}, "−1": {"r²SCAN at the core": "4 P at 2.47–2.51 Å, 1.0 μB", "r²SCAN in the perfect crystal": "4 P at 2.40–2.41 Å, 1.0 μB", "binding_eV": {"r²SCAN": 0.66}}, "−2": {"r²SCAN at the core": "4 P at 2.46–2.50 Å, 0.0 μB", "r²SCAN in the perfect crystal": "4 P at 2.40 Å, 0.0 μB", "binding_eV": {"r²SCAN": 0.67, "HSE06": 0.65}}}, "charge_levels": {"about": "Transitions between the charges that count, in eV above the perfect crystal's valence edge, so with no shallow, hydrogen-like ones. HSE06 has only the charges that r²SCAN makes stable, or nearly so, in or near its gap, at the core or in the crystal. The core's are given only within the window in which the clean core stays neutral, as judged by the clean array's bands and by opening or forming a bond to trap two carriers, with like trials of one. Here it's narrowed by a deeper trap, which separate runs found by relaxing a guest's charged form without the guest.", "r²SCAN": {"crystal's_gap": 1.85, "in_the_perfect_crystal": {"+1/0": 0.07, "0/−1": 0.4, "−1/−2": 0.81}, "window": [0.46, 1.11], "at_the_core": {"+2/0": 0.7}, "binding_eV_with_the_Fermi_level_at_the_window's_ends": [2.14, 0.72]}, "HSE06": {"crystal's_gap": 2.23, "in_the_perfect_crystal": {"+1/0": 0.13, "0/−1": 0.55, "−1/−2": 1.0}, "window": [0.76, 1.51], "at_the_core": {"+2/0": 1.0, "0/−2": 1.46}, "binding_eV_with_the_Fermi_level_at_the_window's_ends": [2.29, 0.65]}}, "by_place": {"about": "r²SCAN's binding at each unlike place that it relaxed, with the charge 0 there and in the perfect crystal.", "columns": ["x from the core's middle (Å)", "y", "the clean site's volume (% over the crystal's)", "nearest atoms", "binding (eV)"], "rows": [[-2.2, 0.9, -1.5, "3 P at 2.35–2.52 Å", 1.73], [-0.7, 1.1, -1.5, "3 P at 2.30–2.37 Å", 1.63], [0.9, 3.8, 10.9, "4 P at 2.45–2.49 Å", 1.27], [1.4, -2.6, -6.5, "4 P at 2.35–2.37 Å", 0.63], [-7.9, 10.3, 0.2, "4 P at 2.40–2.42 Å", 0.18, "between the dislocations"]]}, "structures_in_r²SCAN": {"about": "Of the main states. Atoms are given in Å from the guest, with z along the line, and at the core y normal to {111}. The crystal's nearest neighbours are 2.36 Å apart. A Löwdin charge depends on its basis, and suits only a comparison of the two places.", "clean_core": {"period_ang": 3.86, "in_7.71_ang_of_line": {"rings_of_3_4_5_or_7_atoms": {"5": 2, "7": 6}, "atoms_without_their_four_usual_neighbours": {"P bonded to 2 Ga and 1 P": 2, "P bonded to 3 Ga and 1 P": 2}}, "shortest_and_longest_bonds_ang": {"Ga–P": [2.29, 2.52], "P–P": [2.21, 2.21]}, "least_and_greatest_bond_angle_deg": [85, 137]}, "at_the_core": {"ang_from_the_core's_middle": 2.4, "side": "away from the extra half-plane (stretched)", "clean_site's_Voronoi_volume_percent_over_the_crystal's": -1.5, "clean_site's_neighbours": {"P": 4}, "electron's_potential_energy_at_the_clean_site_over_the_far_atoms'_eV": 0.05, "nearest_atoms": "3 P at 2.35–2.52 Å", "ang_off_its_site": 0.3, "host_atoms_that_moved_over_0.3_bonds": 1, "Lowdin_charge_e": 0.54, "moment_added_to_the_cell_muB": 0.0, "atoms": ["Au 0.00 0.00 0.00", "P -2.12 -1.01 -0.16", "P 0.89 2.21 0.00", "P 1.19 -1.15 1.89", "P 2.90 -1.17 -0.95", "Ga -0.26 2.97 1.92", "Ga -0.30 3.00 -1.87", "P 1.74 -1.39 -2.76", "Ga -3.10 -0.14 1.79", "Ga 0.49 -3.38 1.58", "Ga -3.22 -0.10 -1.97", "Ga 0.24 -0.25 3.79", "Ga 0.05 -0.14 -3.85", "P -2.62 2.22 1.88", "P -2.65 2.24 -1.95", "Ga -2.67 -3.28 -0.30"]}, "in_the_perfect_crystal": {"nearest_atoms": "4 P at 2.40 Å", "ang_off_its_site": 0.01, "host_atoms_that_moved_over_0.3_bonds": 0, "Lowdin_charge_e": 0.7, "moment_added_to_the_cell_muB": 0.0, "charge_correction_eV": 0.27, "atoms": ["Au 0.00 0.00 0.00", "P 1.14 -0.80 1.95", "P -2.26 -0.80 0.00", "P 0.00 2.40 0.00", "P 1.14 -0.80 -1.95", "Ga 0.04 -0.03 3.83", "Ga 0.04 -0.03 -3.83", "Ga -3.34 -0.03 1.89", "Ga -1.08 3.16 1.89", "Ga -3.34 -0.03 -1.89", "Ga -1.08 3.16 -1.89", "Ga 2.18 3.16 0.00", "Ga -2.25 -3.11 0.00", "Ga 3.31 -0.03 1.95", "Ga 1.13 -3.11 1.95", "Ga 3.31 -0.03 -1.95", "Ga 1.13 -3.11 -1.95"]}}, "run_times": ["r²SCAN relaxation of the host alone in the dipole's cell, with a search for lower electronic states, in our DFT code (576 atoms): 45 s on one H100.", "a search of a defect's sites and shapes, with the learned potential PET-MAD, 2 runs (576 atoms): 190 to 347 s each on 16 vCPUs (AMD EPYC, AMD EPYC 9755).", "r²SCAN relaxation of the defect in the dipole's cell, with a search for lower electronic states, in our DFT code, 24 runs (576 atoms): 58 to 358 s each on one H100.", "relaxations with a learned potential, and not DFT, 10 runs (576 atoms): 3 to 12 s each on one shared H100.", "r²SCAN relaxation of the host after the guest has left, in the dipole's cell, with a search for lower electronic states, in our DFT code, 6 runs (576 atoms): 59 to 66 s each on one H100.", "HSE06 single point of the defect in the dipole's cell, with a search for lower electronic states, in our DFT code, 3 runs (576 atoms): 108 to 109 s each on one H100.", "HSE06 single point of the host alone in the dipole's cell, with a search for lower electronic states, in our DFT code (576 atoms): 85 s on one H100.", "r²SCAN relaxation of carriers that the clean core traps, in the dipole's cell, with a search for lower electronic states, in our DFT code, 8 runs (576 atoms): 46 to 149 s each on one H100.", "HSE06 single point of carriers that the clean core traps, in the dipole's cell, with a search for lower electronic states, in our DFT code, 2 runs (576 atoms): 87 to 97 s each on one H100.", "dielectric-dependent r²SCAN hybrid single point of the defect in the dipole's cell, with a search for lower electronic states, in our DFT code (576 atoms): 139 s on one H100.", "dielectric-dependent r²SCAN hybrid single point of the host alone in the dipole's cell, with a search for lower electronic states, in our DFT code (576 atoms): 116 s on one H100.", "r²SCAN relaxation of the host alone in the perfect supercell, with a search for lower electronic states, in our DFT code (576 atoms): 35 s on one H200.", "r²SCAN relaxation of the defect in the perfect supercell, with a search for lower electronic states, in our DFT code, 8 runs (576 atoms): 53 to 349 s each on one H100.", "HSE06 single point of the defect in the perfect supercell, with a search for lower electronic states, in our DFT code, 5 runs (576 atoms): 109 to 2,693 s each on one H100.", "HSE06 single point of the host alone in the perfect supercell, with a search for lower electronic states, in our DFT code (576 atoms): 79 s on one H200.", "dielectric-dependent r²SCAN hybrid single point of the defect in the perfect supercell, with a search for lower electronic states, in our DFT code (576 atoms): 132 s on one H100.", "dielectric-dependent r²SCAN hybrid single point of the host alone in the perfect supercell, with a search for lower electronic states, in our DFT code (576 atoms): 112 s on one H200."]}